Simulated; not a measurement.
{"formula": "Ti4GaC2Se", "space_group": "P-6m2", "property": "Bader charges", "method": {"name": "r²SCAN, with Bader's analysis of the density", "program": "our DFT code", "known_error": "In our tests on over 100 crystals, our DFT code's and VASP's mean charges of an element differed by 0.01 e in the median, and by about 0.3 e at most, in perchlorates, where our DFT code's match a calculation with all the electrons."}, "notes": ["Sites are numbered by element in the order of the structure's list, and are given only where an element's atoms differ by 0.05 e or more.", "A Bader charge is not an oxidation state: in a salt it's usually smaller, and in an alloy it also counts how the atoms share the space.", "Our own script averages the atoms' charges, and gives any maximum of the density on a bond between two like atoms of a non-metal or metalloid to those atoms.", "Electrons between the atoms, as in an electride, count as an atom's unless the density has a maximum there."], "structure": {"cell": {"a": 3.167, "c": 12.475}, "sites": [["Ti", "2g", 0, 0, 0.3524], ["Ti", "2h", "1/3", "2/3", 0.1732], ["Ga", "1a", 0, 0, 0], ["C", "2i", "2/3", "1/3", 0.2615], ["Se", "1d", "1/3", "2/3", 0.5]], "relaxed_in": "r²SCAN", "starting_structure": "a calculated one from the Open Quantum Materials Database"}, "values": {"mean_charges_e": {"Ti": 1.56, "Ga": -0.95, "C": -2.07, "Se": -1.16}, "charges_of_unlike_sites_e": {"Ti1": 1.6, "Ti2": 1.52}, "mean_basin_volumes_Å3": {"Ti": 9.4, "Ga": 23.0, "C": 13.7, "Se": 20.5}}, "ground_state": {"method": "r²SCAN", "program": "our DFT code", "energy_above_hull_meV_per_atom": 23, "magnetic_order": "none"}, "run_times": {"this_property": ["Our DFT code, r²SCAN single point with Bader charges (8 atoms, 1,024 k-points): 28 s on 4 vCPUs (AMD EPYC)."]}}